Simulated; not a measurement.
{"formula": "Ba2Sr3Ge3Si4", "space_group": "P-62m", "property": "plasma frequency and Fermi velocity", "method": {"name": "r²SCAN", "program": "The DFT code and BoltzTraP2 26.3.1", "known_error": "In our tests on 28 metals, its plasma frequencies missed the measured ones by 13% in the median and were mostly too high, most of all in the magnets Fe and FeSn, at 1.7 and 2.6 times the measured."}, "notes": ["BoltzTraP2 interpolated the bands from 384 irreducible k-points. The sums over the Fermi surface are at 300 K, without spin–orbit coupling. The plasma frequency is Drude's, unscreened. All electrons are taken to have one mean free path λ, which isn't calculated. Correlations that make electrons heavier are left out."], "caution": "Some of these results are doubtful; see the notes after them.", "structure": {"cell": {"a": 9.454, "c": 4.216}, "sites": [["Ba", "2c", "1/3", "2/3", 0], ["Sr", "3g", 0.2562, 0, 0.5], ["Ge", "3g", 0.5961, 0, 0.5], ["Si", "1a", 0, 0, 0], ["Si", "3f", 0.744, 0, 0]], "relaxed_in": "r²SCAN", "starting_structure": "a calculated one, made by putting other elements into a structure from the Materials Project or the Crystallography Open Database and relaxing it with the learned potential PET-OMat"}, "values": {"plasma_frequency_eV": 2.28, "rms_fermi_velocity_1e5_m_per_s": 4.82, "resistivity_times_mean_free_path_1e-16_ohm_m2": 47.5, "lowest_plasma_frequency_eV": 0.81, "highest_plasma_frequency_eV": 3.77, "resistivity_times_mean_free_path_along_best_axis_1e-16_ohm_m2": 17.8, "resistivity_times_mean_free_path_along_worst_axis_1e-16_ohm_m2": 283}, "ground_state": {"method": "r²SCAN", "program": "dft", "energy_above_hull_meV_per_atom": 2, "magnetic_order": "none"}, "notes_on_the_results": {"notes": ["The plasma frequency is 0.81 eV in the ab plane and 3.77 along c, with a root mean square of 2.28. On their own k-mesh, these sums have 0.23 states per eV and atom at the Fermi level.", "The resistivity times λ is 283 × 10⁻¹⁶ Ω m² in the ab plane and 17.8 along c, with a harmonic mean of 47.5.", "Its free electrons move almost only along one direction. Such a metal often opens a gap by a Peierls distortion, which needs a larger cell or less symmetry than the relaxation allows."]}, "run_times": {"this_property": ["r²SCAN single point with band energies (12 atoms, 250 k-points, bands at 30 k-points): 45 s on 4 vCPUs (AMD EPYC).", "r²SCAN single point with band energies, 6 runs (12 atoms, 250 k-points): from 17 s (bands at 72 k-points) to 47 s (bands at 320 k-points) on 16 vCPUs (AMD EPYC), summing to 3.3 min.", "BoltzTraP2, band interpolation and Boltzmann transport, 4 runs (12 atoms, 6 bands): from 3 s (30 irreducible k-points) to 4 s (384 irreducible k-points) on 4 vCPUs (Intel Xeon), summing to 14 s.", "Together these used 57 vCPU-minutes."]}}